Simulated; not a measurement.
{"formula": "Rb2Cu2CdCl6", "space_group": "C2/m", "property": "band gap", "method": {"name": "HSE06, without phonons or spin–orbit coupling, but for the values that name the coupling", "program": "dft", "known_error": "In our tests on 80 compounds of Cu or Ag, HSE06 missed the measured gap by 0.35 eV on average, and was usually too narrow."}, "notes": ["The remaining notes are on the crystal's structure and ground state.", "r²SCAN binds monovalent Cu in halides too weakly against divalent Cu and the metal, by 0.3 to 0.5 eV for each Cu atom in our tests against measurement. So it makes the real CuCl, CuBr and CuI unstable, and halides with less Cu too stable."], "structure": {"cell": {"a": 12.63, "b": 7.227, "c": 7.291, "beta": 120.7}, "sites": [["Rb", "4i", 0.2335, 0, 0.7119], ["Cu", "4i", 0.4433, 0, 0.2923], ["Cd", "2a", 0, 0, 0], ["Cl", "4i", 0.2428, 0, 0.1732], ["Cl", "8j", 0.0406, 0.2441, 0.2919]], "relaxed_in": "r²SCAN+rVV10", "starting_structure": "a calculated one from the Alexandria database"}, "values": {"band_gap_eV": 2.67, "gap_type": "direct", "valence_top_at": "Γ", "conduction_bottom_at": "Γ", "least_direct_gap_eV": 2.67, "band_gap_with_spin_orbit_eV": 2.65}, "ground_state": {"method": "r²SCAN+rVV10", "program": "dft", "energy_above_hull_meV_per_atom": 44, "band_gap_eV": 1.4, "magnetic_order": "none"}, "notes_on_the_results": {"notes": ["The gap with spin–orbit coupling is HSE06's, less the 0.02 eV that the coupling takes from the gap in r²SCAN on this structure."]}, "run_times": {"this_property": ["HSE06 single point with band energies (11 atoms, 48 k-points, bands at 3 k-points): 35 s on 16 vCPUs (Intel Xeon).", "r²SCAN single point, 2 runs (11 atoms): 15 s (48 k-points) and 25 s (5×5×5 k-mesh) on 4 vCPUs (Intel Xeon).", "r²SCAN single point with band energies (11 atoms, 48 k-points, bands at 84 k-points): 15 s on 16 vCPUs (Intel Xeon).", "r²SCAN single point with band energies (11 atoms, 48 k-points, bands at 5 k-points): 21 s on 4 vCPUs (Intel Xeon).", "r²SCAN+SOC single point with band energies (11 atoms, 48 k-points, with a search for the band edges over many further k-points): 25 s on 16 vCPUs (Intel Xeon).", "Together these used 24 vCPU-minutes.", "Of these, the runs added for a study of the band edges with spin–orbit coupling (methods run: r²SCAN, r²SCAN+SOC) used 15 vCPU-minutes.", "A calculation may also rest on runs that weren't added for it."]}}